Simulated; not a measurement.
{"film": "amorphous SiO₂ of low density", "guest": "Y", "charge": "+1", "method": "Plane-wave PAW DFT in our DFT code, at Γ, in fixed periodic cells with one added atom of the guest. Many starts were proposed by a learned potential, and r²SCAN found every structure here, with a cutoff of 330 eV, coarse grids and a held total spin. Energies are single points at those structures, with a free spin and the program's search for lower electronic states, in r²SCAN, r²SCAN+rVV10 and PBEsol at 570 eV, and in HSE06 and DD-PBE0 at 510 eV. (The cutoffs are smooth, and the program's warnings quote their upper ends, 10% higher.) Another method may prefer another site, spin or path than r²SCAN's. DD-PBE0 is PBE0 with 1/ε∞ of exact exchange, here 0.51. A full shell with a wide gap was tested for a magnetic state only in r²SCAN. There is no spin–orbit coupling, and no thermal or zero-point term. A cell's highest filled and lowest empty Kohn–Sham levels are given where they lie at the guest, shifted for its images, which can put them outside the gap.", "cells": "The film is modelled by 5 periodic cells, with no surface, which were chosen from 12 for a low energy and a wide gap. Each was built from chosen groups, with no dangling bond, by Wooten, Winer and Weaire's bond switching on our own rough springs, at a chosen 1.8 g/cm³, so its chemistry is assumed, and a deposited film has more defects. The learned potential PET-MAD-S 1.6 then relaxed each, with or without a brief anneal, and kept whichever of 60 or more local disturbances lowered it, and r²SCAN+rVV10 relaxed it to zero stress. This record uses 2 of them.", "check_against_measurements": "This film and charge haven't been checked. In the method's main check, which it missed, singly charged ions' barriers in SiO₂ and As₂Se₃ were about a quarter too low. Six looser comparisons were from 56% too low to 31% too high, and four disputed or doubtful measurements were missed by factors of 2 to 9.", "known_errors": "Cells' barriers scatter by a median 21% of their mean. A missed chain leaves a barrier too high, and a missed site too low. Searched twice as hard from another seed, 11 barriers under 2.8 eV moved by a mean of 7% (37% at worst). Higher ones are usually too high: 11 moved by a mean of 12% (39% at worst), mostly downwards. The RPA, at r²SCAN's structures, differed from 113 full shells' barriers by a mean of 4%, and VASP's r²SCAN from 14 barriers by 1%. In cells four times as large, 9 barriers at charge +1 moved by a mean of 1.4%, and 3 other saddles weren't found again. Real films have rarer and deeper traps, and other defects, than a few small cells do.", "film_alone": {"atoms_in_a_cell": {"Si": 36, "O": 72}, "density_g_per_cm3": 1.97, "r²SCAN_permittivity_at_Γ_as_a_median_of_three_cells": {"static": 3.31, "optical": 1.98}, "gap_at_Γ_eV": {"r²SCAN": 6.48, "r²SCAN+rVV10": 6.36, "PBEsol": 5.73, "HSE06": 7.53, "DD-PBE0": 10.99}}, "definitions": "A cell's barrier is the highest top on the lowest chain of hops found that takes the guest from its lowest site to a site at least 10 Å away, and counts from the lowest site. The search, in r²SCAN, pulled the guest from the low sites in many directions, ran elastic bands between some of them, converged the saddles that mattered, and relaxed to both sides of each. The other methods were run only at the first site and r²SCAN's one or two highest tops, so they can miss their own highest. It's that atom's own barrier, with no field and no other defect. The charge is the whole cell's, and the barrier has no correction for its images. The film's strain energy is that of its atoms as they stand, with the guest taken away, over the untouched film. Its lasting change compares the last site with the first, each emptied and relaxed. Two of the film's atoms count as bonded up to 0.33 Å over their covalent radii's sum, unless both are Si, Ge, B or P and they share two or more N, O or C neighbours. A bond is listed as broken or made only if their distance also changes by over 0.5 Å, and a metal's contacts with metals, Si or Ge aren't listed.", "this_charge's_mean_energy_over_the_stablest_at_mid-gap_eV": {"r²SCAN": 0.0, "HSE06": 0.0}, "mean_barrier_eV": {"r²SCAN": 3.77, "r²SCAN+rVV10": 3.8, "PBEsol": 3.6, "HSE06": 3.74, "DD-PBE0": 4.24}, "methods_spread_percent_of_r²SCAN's": 17, "methods_agree_on_the_cells'_order": false, "rates": {"about": "log₁₀ of the rate a second of such a move, from each method's mean barrier, with an assumed prefactor of 10¹³ a second, no field, and the film and the charge unchanged. An error of 0.2 eV is 1.5 powers of ten at 400 °C.", "100 °C": {"r²SCAN": -37.9, "r²SCAN+rVV10": -38.3, "PBEsol": -35.6, "HSE06": -37.5, "DD-PBE0": -44.3, "r²SCAN's_slowest_and_fastest_cells": [-38.0, -37.9]}, "400 °C": {"r²SCAN": -15.2, "r²SCAN+rVV10": -15.5, "PBEsol": -14.0, "HSE06": -15.0, "DD-PBE0": -18.7, "r²SCAN's_slowest_and_fastest_cells": [-15.2, -15.2]}}, "by_cell": {"cell 1": {"search": "13 paths that a learned potential proposed, 851 pulls (175 of them drawing together atoms of the film that had lost a bond) and 20 bands met 307 sites and 69 converged saddles, in 31,884 force calls, of which the last 4,548 gained little or nothing.", "barrier_eV": {"r²SCAN": 3.77, "r²SCAN+rVV10": 3.71, "PBEsol": 3.62, "HSE06": 3.85, "DD-PBE0": 4.4}, "r²SCAN": {"lowest_site": {"film's_bonds_changed": {"broken": {"Si–O": 4}, "made": {"Si–O": 2, "Si–Si": 1}}, "neighbours_Å": "O 2.06, O 2.09, O 2.34, O 2.40, O 2.88, O 2.96", "guest's_Bader_charge_e": 2.29, "cell's_moment_μB": 0, "lowest_empty_level": {"over_the_film's_valence_edge_eV": 5.23, "share_on_the_guest": 0.32}, "film's_strain_energy_eV": 9.8, "atoms_within_3.6_Å_of_the_guest_xyz": "O -0.42 1.72 -1.05; O 1.64 -1.19 -0.50; O -1.60 -1.31 -1.09; O -0.45 1.06 2.10; O 0.05 -1.39 2.51; O -2.91 0.57 0.07; O 0.01 -3.12 -0.07; Si 1.63 -2.73 -0.04; Si -3.11 -0.54 -1.10; Si -0.40 -0.06 3.35; Si -1.25 -2.96 -1.03; Si -0.72 3.28 -0.80; Si -1.18 2.60 2.16"}, "highest_top": {"distance_from_the_lowest_site_Å": 5.0, "film's_bonds_changed_since_then": {"broken": {"Si–O": 4}, "made": {"Si–O": 5}}, "neighbours_Å": "O 2.00, O 2.08, O 2.58, O 2.67, O 2.74, O 2.77", "guest's_Bader_charge_e": 2.29, "cell's_moment_μB": 0, "lowest_empty_level": {"over_the_film's_valence_edge_eV": 4.83, "share_on_the_guest": 0.41}, "film's_strain_energy_eV": 13.28, "atoms_within_3.6_Å_of_the_guest_xyz": "O -1.33 -1.18 -0.91; O -1.62 1.04 0.80; O 1.61 -1.07 -1.72; O 2.04 -1.57 0.73; O -0.45 0.00 2.70; O 1.29 1.27 -2.09; Si -1.97 0.62 2.30; Si 2.52 -2.05 -0.78; Si -2.74 -1.48 -1.62; Si 2.10 0.03 -2.82"}, "hops": [{"top_eV": 3.06, "neighbours_at_the_top_Å": "O 2.05, O 2.24, O 2.37, O 2.43, O 2.45, O 2.80", "next_site_eV": 0.75, "neighbours_there_Å": "O 2.02, O 2.02, O 2.29, O 2.97", "guest_moves_Å": 3.2, "film's_largest_move_Å": 2.6, "lesser_sites_passed": 2}, {"top_eV": 3.63, "neighbours_at_the_top_Å": "O 2.00, O 2.22, O 2.33, O 2.64, O 3.02", "next_site_eV": 1.55, "neighbours_there_Å": "O 2.07, O 2.16, O 2.35, O 2.38, O 2.50, O 3.12", "guest_moves_Å": 1.5, "film's_largest_move_Å": 1.7, "lesser_sites_passed": 1}, {"top_eV": 3.77, "neighbours_at_the_top_Å": "O 2.00, O 2.08, O 2.58, O 2.67, O 2.74, O 2.77", "next_site_eV": 2.29, "neighbours_there_Å": "O 2.00, O 2.02, O 2.37, O 2.44, O 2.47, O 3.05", "guest_moves_Å": 0.8, "film's_largest_move_Å": 3.0, "lesser_sites_passed": 6}, {"top_eV": 3.66, "neighbours_at_the_top_Å": "O 2.00, O 2.03, O 2.33, O 2.48, O 2.50, O 2.92", "next_site_eV": 0.98, "neighbours_there_Å": "O 2.00, O 2.07, O 2.58, O 2.62, O 2.74, O 2.84", "guest_moves_Å": 0.8, "film's_largest_move_Å": 1.4, "lesser_sites_passed": 2}, {"top_eV": 3.55, "neighbours_at_the_top_Å": "O 1.98, O 2.25, O 2.29, O 2.35, O 2.61, O 2.85, O 3.11", "next_site_eV": 1.37, "neighbours_there_Å": "O 2.02, O 2.04, O 2.55, O 2.76, O 2.77, Si 2.97", "guest_moves_Å": 0.3, "film's_largest_move_Å": 2.5, "lesser_sites_passed": 2}, {"top_eV": 3.7, "top_is": "the highest point of a pull or a band, as no saddle converged", "neighbours_at_the_top_Å": "O 1.79, O 2.52, O 2.67", "next_site_eV": 1.48, "neighbours_there_Å": "O 2.00, O 2.10, O 2.41, O 2.42, O 2.76, O 3.08, O 3.09", "guest_moves_Å": 7.6, "film's_largest_move_Å": 7.7, "lesser_sites_passed": 5}], "film's_bonds_changed_at_the_end": {"broken": {"Si–O": 5, "Si–Si": 1}, "made": {"Si–Si": 1, "Si–O": 5}}, "lasting_change_in_the_film_eV": 2.48}}, "cell 2": {"search": "18 paths that a learned potential proposed, 746 pulls (185 of them drawing together atoms of the film that had lost a bond) and 25 bands met 333 sites and 88 converged saddles, in 32,021 force calls, of which the last 7,287 gained little or nothing. It had gone on from a lower site that was found after it first ended.", "barrier_eV": {"r²SCAN": 3.77, "r²SCAN+rVV10": 3.89, "PBEsol": 3.57, "HSE06": 3.63, "DD-PBE0": 4.08}, "r²SCAN": {"lowest_site": {"film's_bonds_changed": {"broken": {"Si–O": 2}, "made": {"Si–Si": 1}}, "neighbours_Å": "O 2.01, O 2.05, O 2.38, O 2.48, O 2.49, O 3.03", "cell's_moment_μB": 0, "film's_strain_energy_eV": 9.44, "atoms_within_3.6_Å_of_the_guest_xyz": "O -0.84 0.03 1.83; O -1.29 -1.51 -0.51; O 2.34 -0.24 0.34; O -0.40 1.11 -2.18; O -0.15 2.48 -0.11; O 1.35 -2.51 1.02; Si -0.08 2.70 -1.76; Si -1.34 -1.15 2.79; Si 2.64 -1.59 1.30; Si -2.16 -1.99 -1.75; Si -1.07 0.06 -3.34"}, "highest_top": {"distance_from_the_lowest_site_Å": 10.6, "film's_bonds_changed_since_then": {"broken": {"Si–Si": 1, "Si–O": 2}, "made": {"Si–O": 2, "Si–Si": 1}}, "neighbours_Å": "O 1.78, O 2.49, O 2.50", "guest's_Bader_charge_e": 2.0, "cell's_moment_μB": 0, "highest_filled_level": {"over_the_film's_valence_edge_eV": 0.94, "share_on_the_guest": 0.21}, "lowest_empty_level": {"over_the_film's_valence_edge_eV": 4.92, "share_on_the_guest": 0.4}, "film's_strain_energy_eV": 8.91, "atoms_within_3.6_Å_of_the_guest_xyz": "O 1.57 0.81 -0.23; O -1.72 0.32 -1.77; O 0.33 -2.46 -0.22; Si -0.21 -2.71 -1.77; O 0.52 -1.65 -2.75; O -1.78 -2.28 -1.66; O -1.11 2.81 -1.64; Si -2.73 -1.00 -1.96"}, "hops": [{"top_eV": 0.83, "neighbours_at_the_top_Å": "O 1.99, O 2.07, O 2.41, O 2.47, O 2.59", "next_site_eV": 0.53, "neighbours_there_Å": "O 1.98, O 2.03, O 2.43, O 2.48", "guest_moves_Å": 2.3, "film's_largest_move_Å": 1.1, "lesser_sites_passed": 1}, {"top_eV": 2.71, "neighbours_at_the_top_Å": "O 1.90, O 2.35, O 2.44", "next_site_eV": 1.79, "neighbours_there_Å": "O 2.04, O 2.13, O 2.39, O 2.42, O 2.46", "guest_moves_Å": 2.3, "film's_largest_move_Å": 1.5, "lesser_sites_passed": 1}, {"top_eV": 3.53, "neighbours_at_the_top_Å": "O 2.07, O 2.16, O 2.38, O 2.42, O 2.45", "next_site_eV": 1.83, "neighbours_there_Å": "O 2.03, O 2.41, O 2.49, O 2.57, O 2.72", "guest_moves_Å": 0.4, "film's_largest_move_Å": 1.8}, {"top_eV": 2.54, "neighbours_at_the_top_Å": "O 1.91, O 2.29, O 2.47", "next_site_eV": 1.0, "neighbours_there_Å": "O 2.00, O 2.05, O 2.54, O 2.61, O 2.65", "guest_moves_Å": 3.5, "film's_largest_move_Å": 1.5, "lesser_sites_passed": 1}, {"top_eV": 3.77, "neighbours_at_the_top_Å": "O 1.78, O 2.49, O 2.50", "next_site_eV": 3.22, "neighbours_there_Å": "O 1.79, O 2.52, O 2.60, O 2.78, O 2.88", "guest_moves_Å": 6.6, "film's_largest_move_Å": 7.1, "lesser_sites_passed": 2}], "film's_bonds_changed_at_the_end": {"broken": {"Si–Si": 1, "Si–O": 2}, "made": {"Si–O": 2, "Si–Si": 1}}, "lasting_change_in_the_film_eV": 8.78}}}, "doubts": ["Some of these results are doubtful; see the notes after them."], "notes_on_the_results": {"doubts": ["In cell 1 the guest leaves the film damaged, so a lower way probably exists, which may be a collective one.", "In the single step over the highest top in cell 1, one of the film's atoms moves 1.6 Å, and the guest only 0.1 Å. That may be what frees the guest, or a lower chain may avoid it.", "In cell 2 the guest leaves the film damaged, so a lower way probably exists, which may be a collective one."]}, "run_times": ["further relaxations at one charge, in r²SCAN at the searches' cutoff, in our DFT code, 2 runs (109 atoms): 71 to 73 s each on one H100.", "a stretch of the search for hops, in r²SCAN at the searches' cutoff, in our DFT code, 6 runs (109 atoms): 323 to 2,873 s each on one H100.", "searches for saddles and their ends with a learned potential, and not DFT, 6 runs (109 atoms): 303 to 804 s each on one shared H100.", "saddles from proposed paths, in r²SCAN at the searches' cutoff, in our DFT code, 3 runs (109 atoms): 118 to 303 s each on one H100.", "single points in r²SCAN, with the search for lower states, in our DFT code, 8 runs (108 to 109 atoms): 105 to 1,449 s each on 8 vCPUs (AMD EPYC 9755).", "single points in r²SCAN, then r²SCAN+rVV10, then PBEsol, with the search for lower states, in our DFT code, 5 runs (109 atoms): 157 to 359 s each on 8 vCPUs (AMD EPYC 9755).", "single points in HSE06, then DD-PBE0, with the search for lower states, in our DFT code, 5 runs (109 atoms): 27 to 51 s each on one H100.", "relaxations of the film with the guest taken out, in r²SCAN at the searches' cutoff, in our DFT code, 3 runs (108 atoms): 334 to 660 s each on 4 vCPUs (AMD EPYC 9755).", "bands that could complete a lower chain, in r²SCAN at the searches' cutoff, in our DFT code (109 atoms): 66 s on one H100."]}